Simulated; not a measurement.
{"what": "Modifying a surface, as before an etch: added HBr, on bare GaN(10-10)", "coverage": "4 HBr molecules in the cell, which is 4.1 per nm², or 2/3 for each (1×1) cell of the unreconstructed face", "series": "The coverage changes, through 1, 2, 3, 4, 6 and 9 in the cell.", "method": "Plane-wave PAW DFT in our DFT code, with a smooth cutoff centred on 570 eV, a Γ-centred 2×2 mesh, a dipole correction, and Gaussian smearing of 0.02 eV, extrapolated to zero. Slabs and gases were relaxed in r²SCAN+rVV10. RPBE, rev-vdW-DF2 and HSE06 are single points on the r²SCAN+rVV10 structures and lattice, and of those only rev-vdW-DF2 has dispersion. The cell keeps the untreated lattice, so a modified layer can be strained. Energies have no zero-point, thermal or spin–orbit terms, and none is a barrier. Each slab's energy had a search for lower electronic states, spin-polarised ones included (a lighter one in HSE06). Each gas is the lowest of a few shapes, in each functional's own lowest spin, which needn't be the measured ground state.", "starting_surface": "Ga₄₈N₄₈, over 98.6 Å². The slab was cut from the bulk crystal, with 4 bilayers and a bare, relaxed back. The lowest 2 are held.", "search": "Basin hopping with short anneals, on the learned potentials PET-MAD-XS and PET-MAD-S (1.6), which have no spin, tried 9,472 structures, with the added atoms on the surface, in its bonds and beneath it. The lowest structures on like materials, at a lower coverage (repeated at other sites) and with other added elements were also tried here, first on a learned potential. The surface's own atoms could move, but none was added or lost. A structure didn't count if a molecule had come off (but for a hydride that hydrogen bonds hold), if two like added atoms had bonded, if one lay among the held atoms, or if it stood over 6 Å above the starting top. DFT calculated 16 of them and relaxed 3, with PET-MAD-S choosing the optimiser's steps. The lowest in this cell needn't be the real surface's form, nor one that it can reach.", "known_errors": "This surface's values haven't been checked against measurements. On elemental metals, r²SCAN+rVV10 overbound 14 measured adatoms by a mean 12% of their bonds (0.41 eV), and RPBE erred by 5%. Against nine measured enthalpies of reactions among main-group gases, the bare electronic energies were off by a mean 2% (0.16 eV) in r²SCAN+rVV10, 8% in RPBE, 5% in rev-vdW-DF2 and 2% in HSE06. Against four of tungsten's fluorides, which also lack spin–orbit coupling, r²SCAN+rVV10 overbound by a mean 7% (0.9 eV). Removal energies haven't been checked against measurements, and aren't etch rates. They can jump by several eV between coverages, with how well the hole heals. Of about 1,600 whose remaining atoms another calculation also reached, a fifth were over 10% lower with the rest in its lowest known form. RPBE's removal energies can be far below the others'. In one test each on Si, TiN and HfO₂, relaxing the slabs in RPBE at its own volume raised them by 1, 5 and 19% (up to 0.65 eV), which closed under a fifth of that difference. A second search, twice as hard and from another seed, ended over 0.05 eV a cell above or below the first in 3 of 78 plain overlayers, and in 33 of 76 rebuilt layers. Those 33 differed by a median 3% of the mean reaction energy (0.04 eV), and four by over 10%. On the same structures and one k-point, VASP differed from our DFT code by a mean 0.7% in both 173 reaction energies (0.01 eV) and 100 removal energies (0.03 eV).", "lowest_structure_in_r²SCAN+rVV10": "The added atoms lie on the surface, and break none of its back bonds. Still whole: 0 of the 4 HBr.", "reaction_energies_eV (negative is downhill)": [{"reaction": "HBr(g) → HBr(surface, split or whole)", "mean_from_the_starting_surface": {"r²SCAN+rVV10": -3.38, "RPBE": -2.63, "rev-vdW-DF2": -3.1, "HSE06": -3.12}, "methods_on_its_sign": "they agree", "mean_from_3_to_4_in_the_cell": {"r²SCAN+rVV10": -3.45, "RPBE": -2.64, "rev-vdW-DF2": -3.18, "HSE06": -3.15}}], "taking_off_an_atom": {"about": "The energy to take one atom of the surface into the gas, alone or with ligands from within 5 Å. PET-MAD-S ranked up to 12 unlike atoms that have enough within that reach, mostly with only their own and the nearest others, and DFT relaxed what the easiest of those left behind. That had no further search, so each value is an upper bound on its reaction's energy in this cell. A lone atom was taken from a modified site. Bonds and moves are net changes, since a like atom can drop into the hole. Only these products were tried.", "from_this_surface": [{"leaves_as": "GaBr₃(g)", "its_unpaired_electrons_in_r²SCAN+rVV10": 0, "energy_eV": {"r²SCAN+rVV10": 9.03, "RPBE": 6.48, "rev-vdW-DF2": 8.19, "HSE06": 8.07}, "methods_on_the_sign": "they agree", "bonds_cut": {"Ga–N": 4, "Ga–Br": 3}, "its_ligands": "It had none of its 3 ligands, and took 3 from other atoms.", "atoms_tried": 1, "largest_move_of_the_rest_Å": 1.29}, {"leaves_as": "NH₃(g)", "its_unpaired_electrons_in_r²SCAN+rVV10": 0, "energy_eV": {"r²SCAN+rVV10": 6.08, "RPBE": 4.65, "rev-vdW-DF2": 5.58, "HSE06": 5.75}, "methods_on_the_sign": "they agree", "bonds_cut": {"N–H": 2, "Ga–N": 3}, "net_bonds_gained_by_the_rest": {"Ga–N": 1}, "its_ligands": "It had 1 of its 3 ligands, and took 2 from other atoms.", "atoms_tried": 2, "largest_move_of_the_rest_Å": 0.97}]}, "the_modified_layer": {"about": "All in r²SCAN+rVV10, as means over each group. For the surface's own atoms, two numbers are the values before and after the modification. Bonds are judged by distance. A back bond joins two of the starting surface's atoms, other than H and terminal groups, and counts as broken once it's 25% longer or another atom has gone into it. ICOHP (more negative for a stronger covalent bond, and not a bond energy) and the bond order ICOBI come from our DFT code's own, still provisional projection, and compare only between bonds of the same elements. Bader's charges are left out where their basins are in doubt. Löwdin's depend on the projection, and show only trends.", "added_atoms": [{"atoms": "4 Br, bonded to 1 Ga", "height_over_those_Å": 2.21, "Bader_charge_e": -0.56, "Löwdin_charge_e": -0.21, "Br–Ga": {"length_Å": 2.323, "ICOHP_eV": -6.37, "ICOBI": 0.89}}, {"atoms": "4 H, bonded to 1 N", "height_over_those_Å": 0.97, "Bader_charge_e": 0.41, "Löwdin_charge_e": 0.32, "H–N": {"length_Å": 1.024, "ICOHP_eV": -8.6, "ICOBI": 0.83}}], "lowest_and_highest_added_atom_over_the_starting_top_Å": [0.93, 2.25], "mean_distance_to_the_nearest_like_added_atom_Å": {"Br": 3.92, "H": 3.23}, "the_surface's_atoms": [{"atoms": "4 Ga, bonded to 1 Br of the added atoms", "rise_Å": 0.29, "Bader_charge_e": [1.55, 1.62], "change_of_Löwdin_charge_e": -0.15, "back_bonds_an_atom": {"before": 3.0, "kept": 3.0}, "kept_back_bonds": {"to": "N", "length_Å": [1.867, 1.941], "ICOHP_eV": [-6.69, -5.5], "ICOBI": [0.85, 0.653]}}, {"atoms": "4 N, bonded to 1 H of the added atoms", "rise_Å": -0.04, "Bader_charge_e": [-1.59, -1.51], "change_of_Löwdin_charge_e": 0.04, "back_bonds_an_atom": {"before": 3.0, "kept": 3.0}, "kept_back_bonds": {"to": "Ga", "length_Å": [1.858, 1.937], "ICOHP_eV": [-7.05, -5.62], "ICOBI": [0.867, 0.648]}}], "broken_back_bonds_in_the_cell": 0}, "levels_eV": {"about": "The edges are the highest filled and lowest empty levels on the mesh, from the vacuum over the top face. The whole slab's are often states of its untreated back, so the upper half's take only levels with a third or more of their weight above about the starting slab's middle, and can jump by 1 eV or more as a level crosses that share. They are a thin slab's, which may be surface states, and aren't the bulk's ionisation energy or electron affinity.", "edges": {"r²SCAN+rVV10": {"before": {"whole_slab": [-5.87, -3.91], "upper_half": [-5.87, -3.91]}, "after": {"whole_slab": [-7.08, -4.89], "upper_half": [-7.1, -3.98]}}, "HSE06": {"before": {"whole_slab": [-6.27, -3.46], "upper_half": [-6.27, -3.46]}, "after": {"whole_slab": [-7.62, -4.59], "upper_half": [-7.65, -3.66]}}}, "rise_of_the_vacuum_level_over_the_held_atoms'_potential": {"r²SCAN+rVV10": 1.16, "RPBE": 1.19, "rev-vdW-DF2": 1.02, "HSE06": 1.31}}, "other_structures": {"others_that_r²SCAN+rVV10_relaxed_to_within_0.01_to_0.2_eV_a_cell": 0, "some_with_other_sites_or_bonds (which needn't be the next lowest)": [{"r²SCAN+rVV10_energy_above_this_one_eV_a_cell": 1.55, "added_atoms": "4 H bonded to 1 N; 2 Br bonded to 1 Ga; 2 Br bonded to 2 Ga. Broken bonds of the surface's own: 1."}]}, "structure": {"about": "Relaxed in r²SCAN+rVV10, in Cartesian Å, and without its 48 deepest atoms.", "cell": [[10.845, 0.0, 0.0], [-4.937, 9.095, 0.0], [0.0, 0.0, 29.0]], "added": ["Br 1.12 8.71 13.38", "Br 0.14 2.29 13.38", "Br 3.59 4.16 13.38", "Br -2.33 6.84 13.38", "H -0.94 5.01 12.06", "H 1.53 0.46 12.06", "H 4.36 2.00 12.06", "H 1.90 6.55 12.06"], "others": ["Ga 5.44 0.01 11.17", "Ga 0.15 3.02 11.17", "Ga -2.32 7.56 11.17", "Ga 2.98 4.55 11.17", "N 7.29 3.22 11.11", "N 4.82 7.76 11.11", "N -0.76 4.73 11.09", "N 1.71 0.18 11.09", "N 4.50 1.69 11.09", "N 2.03 6.24 11.09", "Ga 8.16 1.62 10.91", "Ga 5.69 6.17 10.91", "N -0.61 7.79 10.28", "N 1.86 3.24 10.28", "Ga 8.33 4.52 10.27", "Ga 5.87 9.07 10.27", "Ga 5.63 3.05 10.27", "Ga 3.16 7.60 10.27", "Ga 0.31 6.08 10.24", "Ga 2.78 1.54 10.24", "N 7.12 0.18 10.21", "N -0.92 1.71 10.21", "N 4.65 4.73 10.21", "N -3.39 6.25 10.21", "Ga -0.92 8.35 8.41", "Ga 1.55 3.80 8.41", "N 3.09 0.96 8.41", "N 0.62 5.51 8.41", "N 5.87 2.47 8.39", "N -2.16 4.00 8.39", "N -4.63 8.55 8.39", "N 3.41 7.02 8.39", "Ga 6.80 0.76 8.36", "Ga 4.33 5.31 8.36", "Ga -1.23 2.29 8.36", "Ga -3.70 6.84 8.36", "Ga 6.98 3.79 7.50", "Ga 4.51 8.34 7.50", "Ga -1.08 5.32 7.49", "Ga 1.71 6.83 7.49", "Ga 1.39 0.77 7.49", "Ga 4.18 2.28 7.49", "N -2.00 7.03 7.48", "N 0.77 8.54 7.48", "N 0.47 2.49 7.48", "N 3.24 3.99 7.48", "N 8.52 0.96 7.47", "N 6.05 5.51 7.47"]}, "run_times": ["r²SCAN+rVV10 relaxation of the starting surface in our DFT code, with other functionals' single points (96 atoms): 776 s on 16 vCPUs (AMD EPYC).", "r²SCAN+rVV10 relaxations of a gas in our DFT code, with other functionals' single points, 3 runs (2 to 4 atoms): 56 to 320 s each on 8 vCPUs (AMD EPYC, Intel Xeon).", "relaxations with the treatment undone, on the learned potential PET-MAD-S (1.6): 32 s on 16 vCPUs (AMD EPYC 9755).", "HSE06 single points in our DFT code, from r²SCAN+rVV10's states, 2 runs (96 to 104 atoms): 29 to 90 s each on one H100.", "basin hopping on the learned potentials PET-MAD-XS and PET-MAD-S (1.6), 2 runs (104 atoms): 1,475 to 2,291 s each on 16 vCPUs (AMD EPYC, Intel Xeon).", "r²SCAN+rVV10 relaxations of a coverage's candidates in our DFT code, with other functionals' single points (104 atoms): 1,091 s on 16 vCPUs (AMD EPYC).", "relaxations with a learned potential, and not DFT, 3 runs (104 atoms): 1 s each on one shared H100.", "r²SCAN+rVV10 relaxations of the surfaces that products leave behind, in our DFT code, with other functionals' single points (100 atoms): 1,111 s on 16 vCPUs (AMD EPYC)."]}